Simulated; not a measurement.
{"formula": "Ca2CoRhO6", "space_group": "P-1", "property": "surface energy and work function", "of": {"face": "(-1 1 1)", "termination": "O, with O at 0.08 Å and O at 0.95 Å beneath it as cut"}, "method": {"name": "r²SCAN on a slab", "program": "dft"}, "notes": ["The cut breaks 19.8 Ca–O (2.46 to 2.85 Å), 4.9 Co–O (1.89 Å) and 4.9 Rh–O (1.97 Å) bonds per nm², for the two new faces together.", "The slab is bare and stoichiometric. A learned potential (PET-OMat) chose its cut and starting positions, from which r²SCAN relaxed it.", "The remaining notes are on the crystal's structure and ground state.", "Without a U, r²SCAN can turn an insulating oxide or halide with moments into a metal.", "r²SCAN can give a metal moments that are too large, or that the real one lacks, and can choose the wrong order."], "caution": "Some of these results are doubtful; see the notes after them.", "structure": {"cell": {"a": 5.244, "b": 5.387, "c": 5.281, "alpha": 120.89, "beta": 118.61, "gamma": 89.69}, "sites": [["Ca", "2i", 0.2574, 0.7618, 0.5134], ["Co", "1a", 0, 0, 0], ["Rh", "1e", 0.5, 0.5, 0], ["O", "2i", 0.1525, 0.6661, 0.9054], ["O", "2i", 0.3165, 0.2167, 0.0429], ["O", "2i", 0.2719, 0.1719, 0.488]], "relaxed_in": "r²SCAN", "starting_structure": "a calculated one from the Alexandria database", "slab": {"atoms": 40, "thickness_A": 10.5, "surface_cell": {"a": 5.37, "b": 7.54, "gamma": 89.7}}}, "values": {"surface_energy_J_per_m2": null, "work_function_eV": null}, "ground_state": {"method": "r²SCAN", "program": "dft", "energy_above_hull_meV_per_atom": 89, "magnetic_order": "ferromagnetic"}, "notes_on_the_results": {"notes": ["More than 3.5 Å below the face, neighbouring atoms move 0.5 Å against each other as the slab relaxes, so it may no longer be a piece of this crystal. So its figures are unreliable, and none is given as a value.", "In r²SCAN+U (U = 2.3 eV on Co) the crystal is a metal. Here it's relaxed and cut without the U, which our slabs keep only for closed shells, or for magnets with a clear gap. The slab's d or f electrons may still have settled in other orbitals than the crystal's, which isn't checked directly.", "The remaining notes are on the crystal's structure and ground state.", "The ground state leaves out spin–orbit coupling, which is strong on Rh, and can change or remove the moments, and with them the order and any gap."], "on_the_method": {"known_error": "None applies, since it gives no value."}}, "run_times": {"this_property": ["The learned potential PET-OMat, first guess at the structure, which DFT may not use (10 atoms): 10 s on 4 vCPUs (Intel Xeon).", "The learned potential PET-OMat, screening and relaxations of candidate slabs, 4 runs (at most 96 atoms): from 2.0 min (1 face) to 11 min (13 faces) on 16 vCPUs (AMD EPYC), summing to 18 min.", "r²SCAN relaxation in a fixed cell, 4 runs (spin-polarised, cell with vacuum): from 3.2 min (30 atoms, 49 k-points, 10 steps) to 12 min (60 atoms, 28 k-points, 7 steps) on 16 vCPUs, summing to 26 min.", "r²SCAN single point, 8 runs (spin-polarised): from 51 s (10 atoms, 2,200 k-points) to 4.6 min (60 atoms, 66 k-points, cell with vacuum) on 16 vCPUs, summing to 21 min.", "Together these used 17 vCPU-hours.", "These runs were for 4 cuts of its faces together."]}}